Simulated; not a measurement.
{"formula": "Fe2RuBr8", "space_group": "C2/m", "property": "Mössbauer parameters", "of": {"nucleus": "99Ru"}, "method": {"name": "r²SCAN+rVV10", "program": "dft", "known_error": "In our tests its isomer shifts missed 11 measured ones by 0.06 mm/s on average, of a range of 1.9."}, "notes": ["The hyperfine field rests on the calculated magnetic order, leaves out its orbital and dipolar parts, which can be as large, and isn't given as a value. In our tests on two oxides, with parallel spins, it was 0.9 and 2.9 times the measured one.", "The isomer shift is against Ru metal, from the density at the nucleus by a straight line that is fitted to the measured shifts of 11 sites. Four of those are complex ions, which we calculated in salts of our own choice. We haven't compared this nucleus's calculated couplings with measured ones.", "The gradients are those of the magnetic state, whose order, uneven filling of the orbitals or slight distortion can give a site a gradient or an asymmetry that the structure's symmetry forbids.", "The gradient at Ru depends on how its open d shell is filled, which spin–orbit coupling, left out here, can change. In our tests on four salts of Fe with nearly degenerate d orbitals, the splittings were mostly 1.6 to 3 times too large.", "The remaining notes are on the crystal's structure and ground state.", "r²SCAN+U+rVV10 can choose the wrong magnetic order, or give one to a crystal that really has none."], "caution": "The crystal's structure or ground state is in some doubt; see the notes after the results.", "structure": {"cell": {"a": 13.156, "b": 7.785, "c": 6.119, "beta": 90.88}, "sites": [["Fe", "4i", 0.162, 0, 0.6175], ["Ru", "2a", 0, 0, 0], ["Br", "4i", 0.1629, 0, 0.2237], ["Br", "4i", 0.333, 0, 0.706], ["Br", "8j", 0.0734, 0.2387, 0.7682]], "relaxed_in": "r²SCAN+U+rVV10 (U = 2.5 eV on Fe)", "starting_structure": "a calculated one from the Alexandria database"}, "values": {"sites": {"Ru": {"isomer_shift_mm_per_s": -0.83, "quadrupole_coupling_mm_per_s": -0.46, "Vzz_1e21_V_per_m2": -5.98, "asymmetry": 0.46, "Vzz_axis": "towards a neighbouring Br", "contact_hyperfine_field_T": null}}}, "ground_state": {"method": "r²SCAN+U+rVV10", "program": "dft", "energy_above_hull_meV_per_atom": 90, "magnetic_order": "antiferromagnetic"}, "notes_on_the_results": {"notes": ["The parameters are for atoms at rest. Velocities are for the γ ray of 89.4 keV. They are calculated without the U, on the structure and in the magnetic order that r²SCAN+U+rVV10 gave. The coupling is eQVzz, for the excited level's tabulated quadrupole moment Q of +231 mb (Stone, IAEA, INDC(NDS)-0833, 2021).", "At Ru the calculation gives a contact hyperfine field of size 5.7 T.", "By Löwdin's projections, Ru's d orbitals hold 7.15 electrons, and dxy + dx²−y² − (dxz + dyz)/2 − dz² is −0.14, with z along the axis of Vzz. These counts move charge from anions to cations, so they compare only between sites with like neighbours, and to about 0.03 electron. A positive imbalance makes Vzz more positive, but uneven p orbitals, which aren't counted, often outweigh it.", "The remaining notes are on the crystal's structure and ground state.", "The crystal's relaxation moved far from the starting structure.", "The electrons with a U may settle in several states, and this is the lowest that a search found in this cell.", "The crystal has moments on Ru, which has no U, and in our tests on such compounds the gap in r²SCAN+U+rVV10 was typically a third of HSE06's.", "The ground state leaves out spin–orbit coupling, which is strong on Ru, and can change or remove the moments, and with them the order and any gap."]}, "run_times": {"this_property": ["r²SCAN+rVV10 single point, 3 runs (22 atoms, spin-polarised): from 42 s (18 k-points) to 73 s (72 k-points) on 16 vCPUs, summing to 2.7 min.", "r²SCAN+rVV10 single point with electric field gradients (22 atoms, 72 k-points, spin-polarised): 77 s on 16 vCPUs (Intel Xeon).", "Together these used 64 vCPU-minutes."]}}